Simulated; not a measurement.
{"formula": "Ba3ZnU2O9", "space_group": "P-3m1", "property": "effective masses", "method": {"name": "r²SCAN+U without spin–orbit coupling or phonons, as the bare bands' conductivity masses, averaged over each edge's carriers at 300 K", "program": "The DFT code and BoltzTraP2 26.3.1"}, "notes": ["A carrier's mass is the harmonic mean over directions.", "The distance to the next band is the least at one k-point, among the states within 0.1 eV of the edge.", "The moments are held in their order, which a real crystal may have lost at 300 K. Another order, even of nearly the same energy, can halve or double a heavy mass.", "Values are capped at 50 mₑ. A heavier mass is only rough, and the interpolation's noise can make it far too light.", "These masses can depend strongly on the U, and with the same U two codes differed by a quarter in one of our tests. Real carriers in such a crystal may hop as small polarons, which are left out.", "In reality an actinide's 5f bands are much changed by spin–orbit coupling and by correlation, which are left out, so the figures for any edge that is made of them are only a rough guide.", "The remaining notes are on the crystal's structure and ground state.", "The ground state's moments on uranium are the spins alone, without the orbital moments that spin–orbit coupling brings. The real moments on uranium, and their order, may be quite different, or they may vanish.", "In our tests on UO₂, CeO₂ and CeF₃, the gap in r²SCAN+U was about 1 to 3 eV too narrow (against the measured gaps in Chen and Kaltsoyannis, J. Phys. Chem. C 126, 11426, 2022; Lukens et al., Chemical Science, 2023; and Itoh et al., Journal of Luminescence, 2009).", "With spin–orbit coupling a gap in r²SCAN+U is usually too narrow, so it needn't be nearer the real one than the gap without.", "r²SCAN+U can choose the wrong magnetic order, or give one to a crystal that really has none."], "caution": "Some of these results are doubtful; see the notes after them.", "values": {"electron_mass_mₑ": 5.0, "electron_masses_by_direction_mₑ": {"in the ab plane": 3.9, "along c": 11}, "electron_density_of_states_mass_mₑ": 8.2, "effective_density_of_conduction_states_at_300_K_per_cm3": 5.9e+20, "conduction_bottom_at": "Γ", "distance_to_the_next_conduction_band_of_its_spin_eV": 0.0, "hole_mass_mₑ": "over 50", "hole_masses_by_direction_mₑ": {"in the ab plane": "over 50", "along c": 45}, "hole_density_of_states_mass_mₑ": 32, "effective_density_of_valence_states_at_300_K_per_cm3": 4.5e+21, "valence_top_at": "K", "distance_to_the_next_valence_band_of_its_spin_eV": 0.77}, "structure": {"cell": {"a": 6.036, "c": 7.469}, "sites": [["Ba", "1a", 0, 0, 0], ["Ba", "2d", "1/3", "2/3", 0.3503], ["Zn", "1b", 0, 0, 0.5], ["U", "2d", "1/3", "2/3", 0.8223], ["O", "3e", 0.5, 0, 0], ["O", "6i", 0.1671, 0.8329, 0.6656]], "relaxed_in": "r²SCAN+U (U = 1 eV on uranium)", "starting_structure": "a calculated one from the Alexandria database"}, "ground_state": {"method": "r²SCAN+U", "program": "dft", "energy_above_hull_meV_per_atom": 0, "magnetic_order": "antiferromagnetic"}, "notes_on_the_results": {"notes": ["The valence band comes within 0.02 eV of its top at Γ too.", "Holes, whose edge lies at K: 1400 mₑ in the ab plane and 45.3 along c, with a harmonic mean of 130. Their band comes within 0.02 eV of that edge at Γ, where the gap counts as direct. Their density-of-states mass, with all bands and valleys, is 31.8 mₑ. At the edge's own wavevector, the next band of its spin lies 1.10 eV lower. Among the states within 0.1 eV of the edge, that vertical distance falls to about 0.77 eV."], "on_the_method": {"known_error": "We have no test on magnets or on bands as narrow as its electrons' and holes', whose masses depend strongly on the functional and the U, and whose real carriers often hop as small polarons."}}, "run_times": {"this_property": ["r²SCAN+U single point with band energies, 5 runs (15 atoms, 144 k-points, spin-polarised): from 70 s (bands at 38 k-points) to 4.2 min (bands at 320 k-points) on 16 vCPUs (Intel Xeon), summing to 11 min.", "BoltzTraP2, band interpolation and Boltzmann transport (15 atoms, 14 bands, 302 irreducible k-points): 7 s on 4 vCPUs (AMD EPYC).", "Together these used 3.0 vCPU-hours."]}}